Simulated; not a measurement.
{"formula": "Ba5Ga2Al3Pb", "space_group": "P-6m2", "property": "plasma frequency and Fermi velocity", "method": {"name": "r²SCAN", "program": "The DFT code and BoltzTraP2 26.3.1", "known_error": "In our tests on 28 metals, its plasma frequencies missed the measured ones by 13% in the median and were mostly too high, most of all in the magnets Fe and FeSn, at 1.7 and 2.6 times the measured."}, "notes": ["BoltzTraP2 interpolated the bands from 364 irreducible k-points. The sums over the Fermi surface are at 300 K, without spin–orbit coupling. The plasma frequency is Drude's, unscreened. All electrons are taken to have one mean free path λ, which isn't calculated. Correlations that make electrons heavier are left out."], "values": {"plasma_frequency_eV": 2.19, "rms_fermi_velocity_1e5_m_per_s": 5.14, "resistivity_times_mean_free_path_1e-16_ohm_m2": 57.4, "lowest_plasma_frequency_eV": 1.72, "highest_plasma_frequency_eV": 2.39, "resistivity_times_mean_free_path_along_best_axis_1e-16_ohm_m2": 50.6, "resistivity_times_mean_free_path_along_worst_axis_1e-16_ohm_m2": 78.6}, "structure": {"cell": {"a": 6.001, "c": 11.22}, "sites": [["Ba", "1a", 0, 0, 0], ["Ba", "2h", "1/3", "2/3", 0.3271], ["Ba", "2i", "2/3", "1/3", 0.2033], ["Ga", "2g", 0, 0, 0.323], ["Al", "3k", 0.8257, 0.1743, 0.5], ["Pb", "1c", "1/3", "2/3", 0]], "relaxed_in": "r²SCAN", "starting_structure": "a calculated one from the Open Quantum Materials Database"}, "ground_state": {"method": "r²SCAN", "program": "dft", "energy_above_hull_meV_per_atom": 0, "magnetic_order": "none"}, "notes_on_the_results": {"notes": ["The plasma frequency is 2.39 eV in the ab plane and 1.72 along c, with a root mean square of 2.19. On their own k-mesh, these sums have 0.22 states per eV and atom at the Fermi level.", "The resistivity times λ is 50.6 × 10⁻¹⁶ Ω m² in the ab plane and 78.6 along c, with a harmonic mean of 57.4."]}, "run_times": {"this_property": ["r²SCAN single point with band energies (11 atoms, 196 k-points, bands at 30 k-points): 36 s on 4 vCPUs (Intel Xeon).", "r²SCAN single point with band energies, 6 runs (11 atoms, 196 k-points): from 11 s (bands at 64 k-points) to 48 s (bands at 320 k-points) on 16 vCPUs (Intel Xeon), summing to 3.2 min.", "BoltzTraP2, band interpolation and Boltzmann transport, 4 runs (11 atoms, 6 bands): from 3 s (30 irreducible k-points) to 4 s (364 irreducible k-points) on 4 vCPUs (AMD EPYC), summing to 14 s.", "Together these used 55 vCPU-minutes."]}}